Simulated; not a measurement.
{"formula": "BaPd", "space_group": "P6_3/mmc", "property": "relaxed structure and formation energy", "method": {"name": "r²SCAN", "program": "dft", "known_error": "On alloys and other crystals with few anions or none in our tests, it missed measured formation enthalpies by 0.05 eV per atom and volumes by 1.5% on average. Its competing phases and elements may have used any of our builds. Put on one zero, their energies agreed within 0.13 meV per atom in nine of ten, but about one magnetic run in fifty ended in another state."}, "notes": ["A learned potential took the relaxation's first steps, and DFT finished it. No distortion of lower symmetry was looked for, except any that an order of spins or orbitals brings, so the crystal may be unstable against one.", "The hull is built from a list of measured and predicted phases of these elements, in the same method. Most of those were relaxed by a learned potential and then loosely by DFT, which in a few left the potential's cell as it was.", "In our tests the cohesive energies of 22 transition metals missed by 0.4 eV per atom on average, and a compound carries its elements' errors in proportion.", "The states at the Fermi level are averaged over about 0.1 eV.", "The formation energy is relative to bcc Ba and fcc Pd (ferromagnetic in r²SCAN, unlike the real metal; the moments lower that metal by about 10 meV per Pd atom).", "The relaxed crystal is itself among the listed phases, one from the Materials Project."], "structure": {"cell": {"a": 5.1, "c": 5.528}, "sites": [["Ba", "2c", "1/3", "2/3", 0.25], ["Pd", "2a", 0, 0, 0]], "relaxed_in": "r²SCAN", "before_relaxation": {"source": "a calculated one from the Materials Project", "space_group": "P6_3/mmc", "cell": {"a": 5.156, "c": 5.508}, "sites": [["Ba", "2c", "1/3", "2/3", 0.25], ["Pd", "2a", 0, 0, 0]]}}, "values": {"formation_energy_eV_per_atom": -0.589, "energy_above_hull_meV_per_atom": 0, "cohesive_energy_eV_per_atom": 3.66, "band_gap_eV": 0.0, "states_at_fermi_level_per_eV_per_atom": 0.23, "unenhanced_sommerfeld_coefficient_mJ_per_K2_per_mol_of_atoms": 0.55, "density_g_per_cm3": 6.5, "volume_Å3_per_atom": 31.13, "magnetic_order": "none", "dimensions_of_bonding": 3, "is_polar": false, "nearest_neighbours_Å": {"Pd–Pd": 2.76, "Ba–Pd": 3.25}, "neighbours": {"Ba": "6 Pd at 3.25 Å and 6 Ba at 4.04 Å", "Pd": "2 Pd at 2.76 Å (180° apart) and 6 Ba at 3.25 Å"}, "lowest_mixture_of_other_formulas": [{"formula": "Ba5Pd4", "space_group": "Pnma", "share_of_atoms": 0.643, "formation_energy_eV_per_atom": -0.537, "structure_is_by_analogy": true}, {"formula": "Ba2Pd3", "space_group": "Cmce", "share_of_atoms": 0.357, "formation_energy_eV_per_atom": -0.626, "structure_is_from": "OQMD"}], "energy_above_that_mixture_meV_per_atom": -20}, "notes_on_the_results": {"notes": ["Another structure of this formula, one from the Materials Project in space group Cmcm, lies 9 meV per atom above the crystal.", "No lower state came from starting with parallel spins.", "It has no gap, as the valence and conduction bands overlap, by at least 0.49 eV."]}, "run_times": {"relaxation_and_ground_state": ["The learned potential PET-MAD, first guess at the structure, which DFT may not use (4 atoms): 11 s on 4 vCPUs (Intel Xeon).", "r²SCAN single point, 4 runs (4 atoms): from 5 s (7×7×7 k-mesh, light settings) to 9 s (7×7×7 k-mesh, spin-polarised, light settings) on 4 vCPUs (AMD EPYC), summing to 27 s.", "r²SCAN relaxation, 2 runs (4 atoms): 8 s (448 k-points, 2 steps) and 11 s (6×6×6 k-mesh, 5 steps) on 4 vCPUs (AMD EPYC).", "r²SCAN relaxation (4 atoms, 2,028 k-points, 4 steps): 10 s on 16 vCPUs (AMD EPYC).", "r²SCAN single point with band energies, 3 runs (4 atoms, 448 k-points): from 6 s (bands at 24 k-points) to 10 s (bands at 49 k-points) on 4 vCPUs (AMD EPYC), summing to 26 s.", "r²SCAN single point with band energies (4 atoms, 448 k-points, bands at 461 k-points): 8 s on 16 vCPUs (AMD EPYC).", "Together these used 10 vCPU-minutes."]}}